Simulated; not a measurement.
{"formula": "Li3GaF6", "space_group": "Pna2_1", "property": "effective masses", "method": {"name": "r²SCAN without spin–orbit coupling or phonons, as the bare bands' conductivity masses, averaged over each edge's carriers at 300 K", "program": "The DFT code and BoltzTraP2 26.3.1", "known_error": "We have no test on bands as narrow as its holes', whose masses depend strongly on the functional, and whose real carriers often hop as small polarons, while in our tests the electrons' masses of 12 semiconductors were 8% off HSE06's."}, "notes": ["A carrier's mass is the harmonic mean over directions.", "The distance to the next band is the least at one k-point, among the states within 0.1 eV of the edge.", "A density-of-states mass gives the effective density of states at 300 K, and can lie under the conductivity mass where a band isn't parabolic.", "The remaining notes are on the crystal's structure and ground state.", "The gap of a halide in r²SCAN is typically 25 to 35% too narrow, by our tests."], "values": {"electron_mass_mₑ": 0.76, "electron_masses_by_direction_mₑ": {"along b": 0.73, "along c": 0.73, "along a": 0.81}, "electron_density_of_states_mass_mₑ": 0.75, "effective_density_of_conduction_states_at_300_K_per_cm3": 1.6e+19, "conduction_bottom_at": "Γ", "distance_to_the_next_conduction_band_eV": 0.9, "hole_mass_mₑ": 11, "hole_masses_by_direction_mₑ": {"along b": 5.8, "along a": 20, "along c": 21}, "hole_density_of_states_mass_mₑ": 9.5, "effective_density_of_valence_states_at_300_K_per_cm3": 7.3e+20, "valence_top_at": "Γ", "distance_to_the_next_valence_band_eV": 0.0}, "structure": {"cell": {"a": 9.508, "b": 8.342, "c": 4.947}, "sites": [["Li", "4a", 0.1031, 0.0501, 0], ["Li", "4a", 0.1249, 0.6405, 0.4899], ["Li", "4a", 0.1478, 0.4495, 0.9952], ["Ga", "4a", 0.1288, 0.2593, 0.4968], ["F", "4a", 0.0108, 0.4159, 0.6705], ["F", "4a", 0.0231, 0.2556, 0.1734], ["F", "4a", 0.0237, 0.0937, 0.6518], ["F", "4a", 0.2285, 0.4381, 0.3517], ["F", "4a", 0.2399, 0.2664, 0.8118], ["F", "4a", 0.2491, 0.112, 0.3167]], "relaxed_in": "r²SCAN", "starting_structure": "a calculated one from the Materials Cloud three-dimensional crystals database, as copied in the data set Massive Atomic Diversity"}, "ground_state": {"method": "r²SCAN", "program": "dft", "energy_above_hull_meV_per_atom": 0, "magnetic_order": "none"}, "run_times": {"this_property": ["r²SCAN single point with band energies, 5 runs (40 atoms, 24 k-points): from 20 s (bands at 36 k-points) to 1.7 min (bands at 320 k-points) on 16 vCPUs (AMD EPYC), summing to 4.7 min.", "BoltzTraP2, band interpolation and Boltzmann transport (40 atoms, 20 bands, 284 irreducible k-points): 6 s on 4 vCPUs (AMD EPYC).", "Together these used 76 vCPU-minutes."]}}